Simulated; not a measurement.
{"formula": "Sr2Au4Zn3Sn", "space_group": "P-4m2", "property": "plasma frequency and Fermi velocity", "method": {"name": "r²SCAN", "program": "The DFT code and BoltzTraP2 26.3.1", "known_error": "In our tests on 28 metals, its plasma frequencies missed the measured ones by 13% in the median and were mostly too high, most of all in the magnets Fe and FeSn, at 1.7 and 2.6 times the measured."}, "notes": ["BoltzTraP2 interpolated the bands from 594 irreducible k-points. The sums over the Fermi surface are at 300 K, without spin–orbit coupling. The plasma frequency is Drude's, unscreened. All electrons are taken to have one mean free path λ, which isn't calculated. Correlations that make electrons heavier are left out."], "values": {"plasma_frequency_eV": 4.49, "rms_fermi_velocity_1e5_m_per_s": 6.84, "resistivity_times_mean_free_path_1e-16_ohm_m2": 17.8, "lowest_plasma_frequency_eV": 3.32, "highest_plasma_frequency_eV": 4.97, "resistivity_times_mean_free_path_along_best_axis_1e-16_ohm_m2": 14.3, "resistivity_times_mean_free_path_along_worst_axis_1e-16_ohm_m2": 34.6}, "structure": {"cell": {"a": 4.56, "c": 10.631}, "sites": [["Sr", "2g", 0, 0.5, 0.2402], ["Au", "1a", 0, 0, 0], ["Au", "1b", 0.5, 0.5, 0], ["Au", "2g", 0, 0.5, 0.6423], ["Zn", "1c", 0.5, 0.5, 0.5], ["Zn", "2g", 0, 0.5, 0.8809], ["Sn", "1d", 0, 0, 0.5]], "relaxed_in": "r²SCAN", "starting_structure": "a calculated one from the Alexandria database"}, "ground_state": {"method": "r²SCAN", "program": "dft", "energy_above_hull_meV_per_atom": 27, "magnetic_order": "none"}, "notes_on_the_results": {"notes": ["The plasma frequency is 4.97 eV in the ab plane and 3.32 along c, with a root mean square of 4.49. On their own k-mesh, these sums have 0.36 states per eV and atom at the Fermi level.", "The resistivity times λ is 14.3 × 10⁻¹⁶ Ω m² in the ab plane and 34.6 along c, with a harmonic mean of 17.8."]}, "run_times": {"this_property": ["r²SCAN single point with band energies (10 atoms, 196 k-points, bands at 40 k-points): 28 s on 4 vCPUs (AMD EPYC).", "r²SCAN single point with band energies, 6 runs (10 atoms, 196 k-points): from 15 s (bands at 228 k-points) to 44 s (bands at 320 k-points) on 16 vCPUs (AMD EPYC), summing to 3.1 min.", "BoltzTraP2, band interpolation and Boltzmann transport, 4 runs (10 atoms, 8 bands): from 6 s (40 irreducible k-points) to 9 s (594 irreducible k-points) on 4 vCPUs (AMD EPYC), summing to 32 s.", "Together these used 53 vCPU-minutes."]}}